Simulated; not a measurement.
{"formula": "RhCuZn4", "space_group": "Cmcm", "property": "relaxed structure and formation energy", "method": {"name": "r²SCAN", "program": "dft", "known_error": "On alloys and other crystals with few anions or none in our tests, it missed measured formation enthalpies by 0.05 eV per atom and volumes by 1.5% on average. Its competing phases and elements may have used any of our builds. Put on one zero, their energies agreed within 0.13 meV per atom in nine of ten, but about one magnetic run in fifty ended in another state."}, "notes": ["A learned potential took the relaxation's first steps, and DFT finished it. No distortion of lower symmetry was looked for, except any that an order of spins or orbitals brings, so the crystal may be unstable against one.", "The hull is built from a list of measured and predicted phases of these elements, in the same method. Most of those were relaxed by a learned potential and then loosely by DFT, which in a few left the potential's cell as it was.", "In our tests the cohesive energies of 22 transition metals missed by 0.4 eV per atom on average, and a compound carries its elements' errors in proportion.", "The states at the Fermi level are averaged over about 0.1 eV.", "A label such as Zn1 counts that element's sites, in the structure's order.", "The formation energy is relative to fcc Rh, fcc Cu and hcp Zn.", "Our list of phases has no other structure of this formula, so none was compared."], "structure": {"cell": {"a": 3.783, "b": 11.225, "c": 7.479}, "sites": [["Rh", "4c", 0, 0.1601, 0.25], ["Cu", "4c", 0, 0.8385, 0.25], ["Zn", "4a", 0, 0, 0], ["Zn", "4c", 0, 0.4999, 0.25], ["Zn", "8f", 0, 0.3273, 0.5003]], "relaxed_in": "r²SCAN", "before_relaxation": {"source": "a calculated one from the Alexandria database", "space_group": "Cmcm", "cell": {"a": 3.868, "b": 11.056, "c": 7.777}, "sites": [["Rh", "4c", 0, 0.1607, 0.25], ["Cu", "4c", 0, 0.8389, 0.25], ["Zn", "4a", 0, 0, 0], ["Zn", "4c", 0, 0.4979, 0.25], ["Zn", "8f", 0, 0.3266, 0.505]]}}, "values": {"formation_energy_eV_per_atom": -0.236, "energy_above_hull_meV_per_atom": 59, "cohesive_energy_eV_per_atom": 2.77, "band_gap_eV": 0.0, "states_at_fermi_level_per_eV_per_atom": 0.36, "unenhanced_sommerfeld_coefficient_mJ_per_K2_per_mol_of_atoms": 0.84, "density_g_per_cm3": 8.95, "volume_Å3_per_atom": 13.23, "magnetic_order": "none", "dimensions_of_bonding": 3, "is_polar": false, "nearest_neighbours_Å": {"Zn–Zn": 2.57, "Rh–Zn": 2.59, "Cu–Zn": 2.6}, "neighbours": {"Rh": "10 Zn at 2.59 to 2.66 Å and 2 Cu at 2.75 Å [cuboctahedron]", "Cu": "10 Zn at 2.60 to 2.66 Å and 2 Rh at 2.75 Å [cuboctahedron]", "Zn1": "2 Rh at 2.59 Å, 2 Cu at 2.60 Å and 8 Zn (4 at 2.66 and 4 at 2.71 Å) [cuboctahedron]", "Zn2": "2 Rh at 2.61 Å, 2 Cu at 2.62 Å and 8 Zn (4 at 2.66 and 4 at 2.69 Å) [cuboctahedron]", "Zn3": "6 Zn (2 at 2.57, 2 at 2.69 and 2 at 2.71 Å), 3 Cu (1 at 2.64 and 2 at 2.66 Å) and 3 Rh (1 at 2.65 and 2 at 2.66 Å) [cuboctahedron]"}, "shortest_distances_of_other_pairs_Å": {"Rh–Rh": 3.78, "Cu–Cu": 3.78}, "lowest_mixture_of_other_formulas": [{"formula": "RhZn3", "space_group": "I4/mmm", "share_of_atoms": 0.513, "formation_energy_eV_per_atom": -0.386, "structure_is_from": "Alexandria"}, {"formula": "Cu5Zn8", "space_group": "I-43m", "share_of_atoms": 0.333, "formation_energy_eV_per_atom": -0.126, "structure_is_from": "the Materials Project"}, {"formula": "RhCuZn2", "space_group": "P4/mmm", "share_of_atoms": 0.154, "formation_energy_eV_per_atom": -0.36, "structure_is_from": "OQMD"}], "energy_above_that_mixture_meV_per_atom": 59}, "notes_on_the_results": {"notes": ["No lower state came from starting with parallel or opposed spins."]}, "run_times": {"relaxation_and_ground_state": ["The learned potential PET-MAD, first guess at the structure, which DFT may not use (12 atoms): 12 s on 4 vCPUs (AMD EPYC).", "r²SCAN single point, 7 runs (12 atoms): from 11 s (240 k-points, light settings) to 27 s (240 k-points, spin-polarised, light settings) on 4 vCPUs, summing to 2.3 min.", "r²SCAN single point, 5 runs: from 12 s (12 atoms, 600 k-points) to 27 s (24 atoms, 150 k-points, spin-polarised, light settings) on 16 vCPUs (AMD EPYC), summing to 92 s.", "r²SCAN relaxation, 2 runs (12 atoms): 16 s (600 k-points, 5 steps) and 19 s (240 k-points, 7 steps) on 16 vCPUs (AMD EPYC).", "r²SCAN single point with band energies (12 atoms, 288 k-points, bands at 235 k-points): 21 s on 16 vCPUs (AMD EPYC).", "Together these used 49 vCPU-minutes."]}}